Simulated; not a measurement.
{"formula": "MnAu4", "space_group": "Immm", "property": "Bader charges", "method": {"name": "r²SCAN, with Bader's analysis of the density", "program": "our DFT code", "known_error": "In our tests on over 100 crystals, our DFT code's and VASP's mean charges of an element differed by 0.01 e in the median, and by about 0.3 e at most, in perchlorates, where our DFT code's match a calculation with all the electrons."}, "notes": ["Sites are numbered by element in the order of the structure's list, and are given only where an element's atoms differ by 0.05 e or more.", "A Bader charge is not an oxidation state: in a salt it's usually smaller, and in an alloy it also counts how the atoms share the space.", "Our own script averages the atoms' charges, and gives any maximum of the density on a bond between two like atoms of a non-metal or metalloid to those atoms.", "Electrons between the atoms, as in an electride, count as an atom's unless the density has a maximum there.", "The values leave out spin–orbit coupling.", "The remaining notes are on the crystal's structure and ground state.", "r²SCAN can give a metal moments that are too large, or that the real one lacks, and can choose the wrong order."], "caution": "The crystal's structure or ground state is in some doubt; see the notes after the results.", "values": {"mean_charges_e": {"Mn": 1.07, "Au": -0.27}, "charges_of_unlike_sites_e": {"Au1": -0.12, "Au2": -0.41}, "mean_basin_volumes_Å3": {"Mn": 11.0, "Au": 18.8}}, "structure": {"cell": {"a": 3.408, "b": 3.489, "c": 14.465}, "sites": [["Mn", "2a", 0, 0, 0], ["Au", "4i", 0, 0, 0.1983], ["Au", "4i", 0, 0, 0.4044]], "relaxed_in": "r²SCAN", "starting_structure": "a calculated one from the Alexandria database"}, "ground_state": {"method": "r²SCAN", "program": "our DFT code", "energy_above_hull_meV_per_atom": 16, "magnetic_order": "ferromagnetic"}, "notes_on_the_results": {"notes": ["The remaining notes are on the crystal's structure and ground state.", "The crystal's structure is within 0.1 Å of space group I4/mmm.", "The crystal lies 16 meV per atom above another structure of this formula, one from the Materials Project in space group I4/m."]}, "run_times": {"this_property": ["Our DFT code, r²SCAN single point with Bader charges (5 atoms, 1,024 k-points, spin-polarised): 94 s on 4 vCPUs (AMD EPYC)."]}}